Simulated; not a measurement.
{"formula": "Sc4ZnIn3", "space_group": "P4/mmm", "property": "electric field gradients and quadrupole couplings", "method": {"name": "r²SCAN", "program": "dft", "known_error": "In our tests on 74 crystals, none a known magnet or with a U, 83 quadrupole couplings lay typically 10% from the measured ones, but small ones can be far off, and in four salts with nearly degenerate d orbitals Fe's Mössbauer splittings were mostly 1.6 to 3 times too large."}, "notes": ["The gradients are for atoms at rest. Vzz is the tensor's principal value of largest size. A coupling is the size of eQVzz/h, for the isotope's tabulated quadrupole moment Q (Stone, IAEA, INDC(NDS)-0833, 2021). A site's number counts its element's sites in the structure's order.", "Spin–orbit coupling is left out, which can move the gradients at and beside In. In our tests it moved some heavy elements' by next to nothing, and Bi's in Bi₂Se₃ by over half.", "The gradients are those of the magnetic state, whose order, uneven filling of the orbitals or slight distortion can give a site a gradient or an asymmetry that the structure's symmetry forbids. Where it makes a site's atoms differ, the largest is given. An NQR line leaves out the hyperfine field of that order, which would split it."], "caution": "Some of these results are doubtful; see the notes after them.", "values": {"sites": {"Sc1": {"Vzz_1e21_V_per_m2": 0.95, "asymmetry": 0.0, "isotope": "45Sc", "quadrupole_coupling_size_MHz": 5.03, "highest_NQR_line_MHz": 1.08}, "Sc2": {"Vzz_1e21_V_per_m2": 1.15, "asymmetry": 0.0, "isotope": "45Sc", "quadrupole_coupling_size_MHz": 6.14, "highest_NQR_line_MHz": 1.32}, "Zn": {"Vzz_1e21_V_per_m2": 3.16, "asymmetry": 0.0, "isotope": "67Zn", "quadrupole_coupling_size_MHz": 9.31, "highest_NQR_line_MHz": 2.79}, "In1": {"Vzz_1e21_V_per_m2": -8.92, "asymmetry": 0.0, "Vzz_axis": "along c", "isotope": "115In", "quadrupole_coupling_size_MHz": 167, "highest_NQR_line_MHz": 27.8}, "In2": {"Vzz_1e21_V_per_m2": -7.17, "asymmetry": 0.0, "Vzz_axis": "along c", "isotope": "115In", "quadrupole_coupling_size_MHz": 134, "highest_NQR_line_MHz": 22.3}}}, "structure": {"cell": {"a": 3.328, "c": 15.423}, "sites": [["Sc", "2g", 0, 0, 0.1066], ["Sc", "2g", 0, 0, 0.3674], ["Zn", "1c", 0.5, 0.5, 0], ["In", "1d", 0.5, 0.5, 0.5], ["In", "2h", 0.5, 0.5, 0.2356]], "relaxed_in": "r²SCAN", "starting_structure": "a calculated one from the Alexandria database"}, "ground_state": {"method": "r²SCAN", "program": "dft", "energy_above_hull_meV_per_atom": 10, "magnetic_order": "antiferromagnetic"}, "notes_on_the_results": {"notes": ["By Löwdin's projections, In1's p orbital along the axis of Vzz holds 0.97 electrons, and the two across it 0.78 each on average; In2's p orbital along the axis of Vzz holds 1.01 electrons, and the two across it 0.81 each on average. These counts move charge from anions to cations, so they compare only between sites with like neighbours, and to about 0.03 electron. In our tests such counts followed large changes of a gradient, but not always those of about 10%.", "At Sc1, Sc2 and Zn, a coarser mesh of k-points may change the gradient by up to a quarter, or by 0.04 × 10²¹ V/m² where it is small.", "The remaining notes are on the crystal's structure and ground state.", "DFT often gives a metal weak moments that the real one lacks, so this one's may not be real."]}, "run_times": {"this_property": ["r²SCAN single point with electric field gradients, 2 runs (8 atoms, spin-polarised): 59 s (1,176 k-points) and 81 s (2,312 k-points) on 16 vCPUs (AMD EPYC).", "r²SCAN single point (8 atoms, 512 k-points, spin-polarised): 2.0 min on 4 vCPUs (AMD EPYC).", "Together these used 45 vCPU-minutes."]}}